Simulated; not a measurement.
{"formula": "ScAsO3", "space_group": "R3m", "property": "second-order optical susceptibility", "method": {"name": "r²SCAN perturbation theory to third order, for the electrons at low frequency with the ions held", "program": "Our DFT code, with our own scripts for the figures over directions", "known_error": "In our tests on 17 crystals with gaps over 1.5 eV in r²SCAN, a main entry was typically 15% from the one measured with infrared light and at worst 3 times it, in NaNO₂, and small entries were far rougher."}, "notes": ["The response has local fields but no excitons, and keeps r²SCAN's own gap, which is about 4.6 eV on its k-mesh, though a mesh can miss the band edges.", "d is half of χ⁽²⁾, in Voigt's notation with x along a and z along c. Symmetry, and Kleinman's at low frequency, gives the entries that aren't listed, and all change sign in the inverted crystal.", "A powder's d is Kurtz and Perry's root mean square over orientations, which ignores phase matching. The largest d is a size, without its sign.", "Miller's ratio is the powder's d over the cube of the mean linear susceptibility.", "The remaining notes are on the crystal's structure and ground state.", "The gap in r²SCAN is typically 20 to 30% too narrow, by our tests."], "structure": {"cell": {"a": 5.748, "c": 7.619}, "sites": [["Sc", "3a", 0, 0, 0], ["As", "3a", 0, 0, 0.3626], ["O", "9b", 0.1857, 0.8143, 0.8915]], "relaxed_in": "r²SCAN", "starting_structure": "a calculated one, made by putting other elements into a structure from the Materials Project or the Crystallography Open Database and relaxing it with the learned potential PET-OMat"}, "values": {"powder_d_pm_per_V": 4.95, "largest_d_with_pump_and_harmonic_polarised_alike_pm_per_V": 6.45, "light_polarised_for_that_d": "at θ = 81° from z and φ = 30° from x", "d_pm_per_V": {"d33": 6.22, "d22": 6.13, "d31": -1.23}, "refractive_indices_for_light_polarised": {"across c": 1.977, "along c": 1.85}, "miller_ratio_pm_per_V": 0.239}, "ground_state": {"method": "r²SCAN", "program": "our DFT code", "energy_above_hull_meV_per_atom": 29, "magnetic_order": "none"}, "notes_on_the_results": {"notes": ["The remaining notes are on the crystal's structure and ground state.", "An estimate puts this formula's other structure higher. It rests on a stored DFT result in VASP's r²SCAN, shifted by a fit to the scale of our DFT code's r²SCAN. Only the shift depends on a structure that a learned potential relaxed."]}, "run_times": {"this_property": ["Our DFT code, r²SCAN DFPT Raman tensors and χ⁽²⁾ with their ground state (5 atoms, 4×4×4 k-mesh, 5×5×5 k-mesh for the density and further k-points of its own for the field's response): 17 s on 16 vCPUs (Intel Xeon)."]}}